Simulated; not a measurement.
{"formula": "Y2In", "space_group": "P-62m", "property": "relaxed structure and formation energy", "method": {"name": "r²SCAN", "program": "dft", "known_error": "On alloys and other crystals with few anions or none in our tests, it missed measured formation enthalpies by 0.05 eV per atom and volumes by 1.5% on average. Its competing phases and elements may have used any of our builds. Put on one zero, their energies agreed within 0.13 meV per atom in nine of ten, but about one magnetic run in fifty ended in another state."}, "notes": ["The hull is built from a list of measured and predicted phases of these elements, in the same method. Most of those were relaxed by a learned potential and then loosely by DFT, which in a few left the potential's cell as it was.", "In our tests the cohesive energies of 22 transition metals missed by 0.4 eV per atom on average, and a compound carries its elements' errors in proportion.", "The states at the Fermi level are averaged over about 0.1 eV.", "A label such as Y1 counts that element's sites, in the structure's order.", "The formation energy is relative to hcp Y (ferromagnetic in r²SCAN, unlike the real metal; the moments lower that metal by about 40 meV per Y atom) and tetragonal In.", "r²SCAN can give a metal moments that are too large, or that the real one lacks, and can choose the wrong order."], "caution": "Some of these results are doubtful; see the notes after them.", "values": {"formation_energy_eV_per_atom": -0.483, "energy_above_hull_meV_per_atom": 11, "cohesive_energy_eV_per_atom": 4.03, "band_gap_eV": 0.0, "states_at_fermi_level_per_eV_per_atom": 0.63, "unenhanced_sommerfeld_coefficient_mJ_per_K2_per_mol_of_atoms": 1.49, "density_g_per_cm3": 5.47, "volume_Å3_per_atom": 29.59, "magnetic_order": "ferromagnetic", "kind_of_order_is_decided_in_this_method": true, "net_moment_μB_per_formula_unit": 1.5, "dimensions_of_bonding": 3, "is_polar": false, "nearest_neighbours_Å": {"Y–In": 3.09}, "neighbours": {"Y1": "5 In (4 at 3.35 and 1 at 3.43 Å) and 6 Y (2 at 3.56 and 4 at 3.66 Å)", "Y2": "4 In (2 at 3.09 and 2 at 3.21 Å) and 6 Y (2 at 3.56 and 4 at 3.66 Å)", "In1": "9 Y (6 at 3.09 and 3 at 3.43 Å)", "In2": "9 Y (3 at 3.21 and 6 at 3.35 Å)"}, "lowest_mixture_of_other_formulas": [{"formula": "Y3In2", "space_group": "I4/mcm", "share_of_atoms": 0.833, "formation_energy_eV_per_atom": -0.592, "structure_is_by_analogy": true}, {"formula": "Y", "share_of_atoms": 0.167}], "energy_above_that_mixture_meV_per_atom": 10}, "measured": ["Measured on Y2In (P63/mmc): volume 28.26 Å³/atom (diffraction)."], "structure": {"cell": {"a": 8.639, "c": 4.121}, "sites": [["Y", "3f", 0.3972, 0, 0], ["Y", "3g", 0.7335, 0, 0.5], ["In", "1a", 0, 0, 0], ["In", "2d", "1/3", "2/3", 0.5]], "relaxed_in": "r²SCAN", "before_relaxation": {"source": "a calculated one from the Alexandria database", "space_group": "P-62m", "cell": {"a": 8.904, "c": 3.829}, "sites": [["Y", "3f", 0.3832, 0, 0], ["Y", "3g", 0.7156, 0, 0.5], ["In", "1a", 0, 0, 0], ["In", "2d", "1/3", "2/3", 0.5]]}}, "notes_on_the_results": {"notes": ["DFT reaches this structure both by itself and after a learned potential has taken the relaxation's first steps. No distortion of lower symmetry was looked for, except any that an order of spins or orbitals brings, so the crystal may be unstable against one.", "The crystal lies 11 meV per atom above another structure of this formula, a measured one (COD 1539401) in space group P6_3/mmc. That structure has a formation energy of −0.495 eV per atom and 28.4 Å³ per atom, and is listed with 6 atoms in its primitive cell. On its own mesh of k-points, that structure's gap is zero in r²SCAN."]}, "run_times": {"relaxation_and_ground_state": ["The learned potential PET-MAD, first guess at the structure, which DFT may not use (9 atoms): 11 s on 4 vCPUs (AMD EPYC).", "r²SCAN single point, 9 runs: from 16 s (9 atoms, 250 k-points, light settings) to 89 s (18 atoms, 20 k-points, spin-polarised) on 4 vCPUs (Intel Xeon), summing to 7.8 min.", "r²SCAN single point, 9 runs (spin-polarised): from 14 s (9 atoms, 250 k-points, light settings) to 3.0 min (18 atoms, 216 k-points) on 16 vCPUs (Intel Xeon), summing to 8.9 min.", "r²SCAN relaxation, 7 runs (spin-polarised): from 10 s (9 atoms, 112 k-points, 2 steps) to 1.7 min (18 atoms, 80 k-points, 7 steps) on 16 vCPUs, summing to 5.9 min.", "r²SCAN relaxation (9 atoms, 63 k-points, spin-polarised, 8 steps): 93 s on 4 vCPUs (Intel Xeon).", "r²SCAN single point (9 atoms, 250 k-points, spin-polarised, light settings): 5.8 min on 4 vCPUs (Intel Xeon).", "r²SCAN single point with band energies (9 atoms, 432 k-points, bands at 98 k-points, spin-polarised): 27 s on 16 vCPUs (Intel Xeon).", "Together these used 5.1 vCPU-hours."]}}